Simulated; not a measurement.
{"formula": "CdInCl3", "space_group": "Pnma", "property": "Bader charges", "method": {"name": "r²SCAN+rVV10, with Bader's analysis of the density", "program": "our DFT code", "known_error": "In our tests on over 100 crystals, our DFT code's and VASP's mean charges of an element differed by 0.01 e in the median, and by about 0.3 e at most, in perchlorates, where our DFT code's match a calculation with all the electrons."}, "notes": ["Sites are numbered by element in the order of the structure's list, and are given only where an element's atoms differ by 0.05 e or more.", "A Bader charge is not an oxidation state: in a salt it's usually smaller, and in an alloy it also counts how the atoms share the space.", "Our own script averages the atoms' charges, and gives any maximum of the density on a bond between two like atoms of a non-metal or metalloid to those atoms.", "The remaining notes are on the crystal's structure and ground state.", "The gap of a halide in r²SCAN+rVV10 is typically 25 to 35% too narrow, by our tests."], "values": {"mean_charges_e": {"Cd": 1.21, "In": 0.81, "Cl": -0.67}, "charges_of_unlike_sites_e": {"Cl1": -0.65, "Cl2": -0.67, "Cl3": -0.7}, "mean_basin_volumes_Å3": {"Cd": 15.8, "In": 28.0, "Cl": 28.3}}, "structure": {"cell": {"a": 8.95, "b": 3.906, "c": 14.715}, "sites": [["Cd", "4c", 0.1681, 0.25, 0.0558], ["In", "4c", 0.4478, 0.25, 0.8222], ["Cl", "4c", 0.0229, 0.25, 0.8967], ["Cl", "4c", 0.1653, 0.25, 0.4957], ["Cl", "4c", 0.2895, 0.25, 0.2128]], "relaxed_in": "r²SCAN+rVV10", "starting_structure": "a calculated one from the Open Quantum Materials Database"}, "ground_state": {"method": "r²SCAN+rVV10", "program": "our DFT code", "energy_above_hull_meV_per_atom": 0, "magnetic_order": "none"}, "run_times": {"this_property": ["Our DFT code, r²SCAN+rVV10 single point with Bader charges (20 atoms, 84 k-points): 15 s on 16 vCPUs (Intel Xeon)."]}}